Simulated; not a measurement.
{"formula": "HfFe4Sb", "space_group": "F-43m", "property": "orbital make-up of the electronic states", "method": {"name": "r²SCAN, with Löwdin's projections of the states", "program": "our DFT code", "known_error": "In our tests on 61 crystals, our DFT code and VASP agreed within 0.05 eV on a centre and 1 point on a share nine times in ten, but another choice of orbitals often changes a share by 10 to 60% of itself, and typically moves a centre by 0.1 eV, or by 0.3 for an early metal's d and 0.7 for a metal's p."}, "notes": ["Our DFT code projects the states on free atoms' orbitals, made orthogonal by Löwdin's method, and our own script averages over energy, so counts and shares are approximate.", "A shell's centre is the mean energy of the middle 80% of its filled states, over all its element's atoms, and its marks are the means around their 10% and 90% points. Its count includes its share of the bonds, so a formally empty shell has one too.", "Energies are from the Fermi level, and states are counted down to −12 eV, or −17 for Hf 5d, Sb 5s and Sb 5p. A shell may have gaps between its marks, so its centre is a mean and needn't be a level. Weight in a distant band can pull a mark far out, and the centre too.", "Densities of states are of both spins, and are converged to about 5%, except beside narrow peaks and in dips. Those at the Fermi level are averaged over about 0.1 eV, so beside a steep edge they take in its tail.", "The rest of the states lies in shells that aren't named, such as most elements' outer s, or in no orbital, as between the atoms. Most metals' empty p shells aren't projected on, so their neighbours' counts and shares take in part of that weight.", "These states are calculated without spin–orbit coupling, which would split Hf 5d and Sb 5p.", "The remaining notes are on the crystal's structure and ground state.", "r²SCAN puts the magnetic metals Cr, Fe and Co too low in energy beside many of their compounds, so one that has been made can seem unstable, most of all where that element is among its competing phases.", "r²SCAN can give a metal moments that are too large, or that the real one lacks, and can choose the wrong order."], "values": {"filled_shells": {"Hf 5d": {"electrons_per_atom": 3.3, "centre_eV": -2.68, "lower_mark_eV": -6.4, "upper_mark_eV": -0.6}, "Fe 3d": {"electrons_per_atom": 6.8, "centre_eV": -2.49, "lower_mark_eV": -4.4, "upper_mark_eV": -0.8}, "Sb 5s": {"electrons_per_atom": 1.5, "centre_eV": -10.73, "lower_mark_eV": -11.6, "upper_mark_eV": -4.7}, "Sb 5p": {"electrons_per_atom": 3.7, "centre_eV": -4.66, "lower_mark_eV": -6.8, "upper_mark_eV": -1.2}}, "states_at_the_fermi_level_per_eV_per_atom": 0.21, "mean_states_per_eV_per_atom_in_ranges_from_the_fermi_level": {"−1.5 to 0 eV": 1.06, "−0.3 to 0 eV": 0.45, "0 to 0.3 eV": 0.2, "0 to 1.5 eV": 0.55}, "shares_at_the_fermi_level_percent": {"Fe 3d": 79, "Hf 5d": 10, "Sb 5p": 2, "the rest": 9}, "states_at_the_fermi_level_per_eV_per_atom_of_its_element": {"Hf 5d": 0.13, "Fe 3d": 0.25, "Sb 5s": 0.001, "Sb 5p": 0.019}}, "structure": {"cell": {"a": 7.039}, "sites": [["Hf", "4a", 0, 0, 0], ["Fe", "16e", 0.6257, 0.6257, 0.6257], ["Sb", "4c", 0.25, 0.25, 0.25]], "relaxed_in": "r²SCAN", "starting_structure": "a calculated one from the Alexandria database"}, "ground_state": {"method": "r²SCAN", "program": "our DFT code", "energy_above_hull_meV_per_atom": 85, "magnetic_order": "ferrimagnetic"}, "notes_on_the_results": {"notes": ["Within 1.5 eV of the Fermi level the density of states, per eV and atom and averaged over about 0.1 eV, is highest (1.61) at −1.10 eV. Within 1.5 eV of the Fermi level it is lowest (0.18) at +0.05 eV."]}, "run_times": {"this_property": ["Our DFT code, r²SCAN single point with density of states (6 atoms, 9×9×9 k-mesh, 16×16×16 k-mesh for the density of states, spin-polarised): 1.9 min on 4 vCPUs (Intel Xeon)."]}}